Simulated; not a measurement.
{"subject": "A step of wet etching: the Ga–O bond of Ga(OH)₂(H₂O)–OZn(OH)(H₂O)₂, attacked in water by OH⁻, with 3 further water molecules", "context": "The cluster is a free molecule that stands for one site of an oxide of In, Ga, Zn or Sn, such as IGZO or ITO, with no lattice to hold it. A metal starts with at most four neighbours here, fewer than it has in many solids, and so may react far more easily than its film. Its levels include its uptake of water, which is taken to be fast, so they aren't like for like with a nonmetal's. It can take up only the case's own few waters, which it shares with any second metal, so it may still have too few. The etchant is met in TMAH, KOH and ammonia baths. Clusters and etchants are crossed systematically, so this needn't be a workable etch, and one step's rate isn't a film's etch rate.", "cluster_smiles": "[OH][Zn](<-[OH2])(<-[OH2])[O:2][Ga:1]([OH])([OH])<-[OH2]", "etchant_smiles": "[OH-:3]", "numbered_atoms": "1 is the centre, 2 leaves it, and 3 or an atom like it attacks. Protons on N, O, S and halogens are free to move, so the names are of the starting forms.", "total_charge": -1, "method": {"search": "A learned potential (OrbMol-v2), with a correction for the solvent that we fitted to DFT, searched at random for the complexes, intermediates and saddles, with protons passing directly or by way of the other molecules. It kept only paths on which the named etchant breaks the named bond, though a water may bind the centre too, and which leave the cluster's other bonds whole. So an attack by another of the molecules, on another bond or on a capping group may be faster. It also left out structures with a further bridge to a metal, which can be much lower. Most of that search ran on a quicker network that we taught to copy the potential, which then refined the lowest. A second search tried more of the waters on each metal, and other ways of sharing them and their protons, at the minima and saddles of the likelier paths, and a third did so again at those that then seemed to decide the barrier. DFT converged those that seemed clearly lower, and ωB97M-V chose among them. B3LYP-D4 binds each of a metal's ligands about 10 kJ/mol more weakly than ωB97M-V. That, and its liking for H₃O⁺, were then allowed for in choosing those forms, the paths and the side wells. All structures are closed shells, so no path by way of radicals, or of the solid's own electrons and holes, was searched.", "structures_and_vibrations": "B3LYP-D4 in PySCF, in a C-PCM continuum of water with SMD's radii (but at least 2 Å for metals), then converged the lowest candidates, followed each saddle downhill to both its ends by relaxations in short steps, and gave the vibrations, by differences of its forces. Its basis is def2-SVP on H to F, and def2-TZVP on heavier atoms without the main groups' f functions, with diffuse functions on N, chalcogens and halogens. Every structure, vibration and energy here is from DFT or beyond. ", "energies": "Final energies are single points by PySCF, in the def2-TZVPD basis with density fitting, in SMD's continuum of water at 25 °C, with SMD18's radii for Br and I and at least 2 Å for each metal. Elements past Kr have def2's scalar-relativistic core potentials, and there is no other relativity, no spin–orbit coupling and no counterpoise correction. The second continuum is C-PCM, with 1.2 times the van der Waals radii (1.32 Å for H, and at least 2.4 Å for metals) and no surface tensions. The values in a vacuum are on the same structures. There most ions with two or more negative charges don't bind their last electrons, which only the basis holds in. CCSD(T) is a composite estimate of its basis limit in a vacuum, with ωB97M-V's solvation energy added: Hartree–Fock in quadruple zeta, MP2's correlation extrapolated from triple and quadruple zeta (both by PySCF), and Psi4's DLPNO-CCSD(T) less its local MP2 in triple zeta, with its normal cut-offs, but for a tight one on pairs and looser ones on triples. The bases are jun-cc-pV(n+d)Z for H, B to F and Al to Cl, cc-pwCVnZ for the d block, and aug-cc-pwCVnZ less its highest diffuse shell for the heavier p block, with core potentials from Cu on. The d block's outer cores and the heavier p block's d shells are correlated, and other cores are frozen. On 14 small reactions of ours, the local approximation was 0.014 eV (0.6% of their mean size) from canonical CCSD(T) on average, and at most 0.04 eV (3%), and bound every complex a little too weakly.", "charges_and_bond_orders": "Charges, Wiberg's bond orders (both in intrinsic atomic orbitals) and frontier levels are ωB97M-V's in SMD. Atoms are numbered by their lines in that point's own structure, and angles are in degrees.", "free_energies": "A free energy adds to each method's energy the zero-point and thermal terms of a rigid rotor and harmonic oscillator, with Grimme's free-rotor entropy for soft modes, at 1 mol/L. Each state is the lowest arrangement that was found for it, with no symmetry number or entropy of conformers, so values are for one bond. Changes of conformer and of hydrogen bonds, the moves of protons away from an intermediate's centre or within the reactants' and products' complexes, and a metal's uptake of water are all taken to be fast.", "barriers_and_rates": "The barrier is the largest rise in free energy along the path, from the separate reactants, their complex, or any intermediate that is reached before that rise's top. B3LYP-D4, with estimated thermal terms, judges which minima off the path are so reached. But where such a minimum seemed deep enough to raise the barrier, and its way in lay within about 30 kJ/mol of that top, ωB97M-V at 25 °C settles it for all methods. Every method's barrier is along the path that is lowest by ωB97M-V, which needn't be its own lowest. Rates are Eyring's, with no tunnelling or recrossing. The continuum is that of pure water at 25 °C at every temperature, which is a rough stand-in for a hot or concentrated bath, and its own entropy is counted in the energy. Bringing molecules together costs a gas's entropy here, so a barrier from the separate reactants probably grows too fast with temperature, by roughly 15 kJ/mol in 100 K, and these rates give no reliable activation energy."}, "known_errors": "These calculations missed their check against measurements, in every method. On 31 measured rates of molecules in water, ωB97M-V's barriers are 13 kJ/mol (17%) off on average, which is over a hundredfold in rate. It orders 49 of 53 clearly different pairs of molecules' rates rightly, but its differences are about as far off as the measured ones are large. Against 19 etch rates of Si, Ge and their compounds, each taken as one site's barrier, it's 27 kJ/mol (30%) off, and orders only 16 of 21 clear pairs rightly, so it doesn't predict selectivities. Its 22 activation energies are 30 kJ/mol (51%) too low on average. No molecule tested an oxidation, fluoride's attack on Si, or any bond of Si or Ge but Si–O, and nothing tested HfO₂, ZrO₂, a low-k film or any III–V compound but AlN. For metals, ωB97M-V's barriers are 15 kJ/mol (29%) too low on average for eight exchanges on dissolved Al and Ga. Against nine etch rates of metals' oxides they are 44 (54%) too low, and order only 8 of 14 clear pairs rightly. Water's own path also runs in such a bath, so a barrier above water's doesn't mean that this etchant slows the step. In our own tests, three new searches in place of the one, with an earlier and less thorough way of following them up, moved 102 barriers by 4 kJ/mol (6%) on average, 13 of them by over 10, and by at most 26. Converging and vibrating the structures again in a triple-zeta basis on every atom moved 21 smaller cases' barriers by 1.2 kJ/mol (1.4%) on average, and by at most 4. The forces leave out the grid's response. Adding it, on a finer grid, moved 34 structures' free energies by 0.3 kJ/mol on average (0.4% of a typical barrier), and by at most 3.", "separate_reactants": {"about": "The zero of every level is the cluster alone at 1 mol/L, and the etchant together with its waters at 1 mol/L, each in the continuum. The cluster's form has OH(Ga) and OH(Ga)(Zn) in place of the named form's O(Ga)(Zn) and OH₂(Ga), since none was found that is clearly lower by ωB97M-V. Its metal has taken up no more water there, so the other levels include any that it then binds.", "cluster": {"centre": "Ga6", "centre's_charge": 1.37, "centre's_neighbours": [{"atoms": "Ga6–O5", "group": "OH(Zn), which leaves", "length_ang": 1.907, "bond_order": 0.54, "charge": -0.97, "hydrogen_bonds_accepted": 0}, {"atoms": "Ga6–O7", "group": "OH", "length_ang": 1.865, "bond_order": 0.61, "charge": -0.89, "hydrogen_bonds_accepted": 1, "angle_from_the_leaving_atom": 97}, {"atoms": "Ga6–O8", "group": "OH", "length_ang": 1.834, "bond_order": 0.72, "charge": -0.93, "hydrogen_bonds_accepted": 0, "angle_from_the_leaving_atom": 114}, {"atoms": "Ga6–O9", "group": "OH", "length_ang": 1.868, "bond_order": 0.61, "charge": -0.89, "hydrogen_bonds_accepted": 1, "angle_from_the_leaving_atom": 106}], "highest_filled_eV": -10.347, "lowest_empty_eV": 0.293}, "etchant_with_its_waters": {"molecules": "OH⁻ + 3 H₂O", "highest_filled_eV": -9.85}}, "mechanism": "hydrolysis, in which the metal's uptake of water isn't counted as a step of its own", "lowest_path_found": [{"point": "the reactants' complex", "molecules": "GaZnH₈O₇⁻ + 4 H₂O", "free_energy_at_25_C_kJ_per_mol": {"ωB97M-V": -30.5, "PBE0-D3(BJ)": -32.2, "r²SCAN-D4": -36.5, "LC-ωPBE-D3(BJ)": -24.9, "ωB97M-V in C-PCM": -44.8}, "energy_without_thermal_terms_by_ωB97M-V_kJ_per_mol": -111.3, "centre": "Ga6", "centre's_charge": 1.35, "centre's_neighbours": [{"atoms": "Ga6–O5", "group": "OH(Zn), which leaves", "length_ang": 1.894, "bond_order": 0.56, "charge": -0.96, "hydrogen_bonds_accepted": 0}, {"atoms": "Ga6–O7", "group": "OH", "length_ang": 1.867, "bond_order": 0.6, "charge": -0.87, "hydrogen_bonds_accepted": 2, "angle_from_the_leaving_atom": 103}, {"atoms": "Ga6–O8", "group": "OH", "length_ang": 1.855, "bond_order": 0.65, "charge": -0.89, "hydrogen_bonds_accepted": 1, "angle_from_the_leaving_atom": 109}, {"atoms": "Ga6–O9", "group": "OH", "length_ang": 1.853, "bond_order": 0.66, "charge": -0.9, "hydrogen_bonds_accepted": 1, "angle_from_the_leaving_atom": 109}]}, {"point": "saddle 1", "what": "Between the two ends of its descents, Ga6–O5 breaks.", "unstable_mode_per_cm": "84i", "that_mode_mostly_changes": ["O5–Ga6"], "free_energy_at_25_C_kJ_per_mol": {"ωB97M-V": -3.4, "PBE0-D3(BJ)": -1.8, "r²SCAN-D4": -11.7, "LC-ωPBE-D3(BJ)": 3.6, "ωB97M-V in C-PCM": -18.1}, "energy_without_thermal_terms_by_ωB97M-V_kJ_per_mol": -81.6, "centre": "Ga6", "centre's_charge": 1.3, "centre's_neighbours": [{"atoms": "Ga6–O5", "group": "OH(Zn), which leaves", "length_ang": 2.728, "bond_order": 0.15, "charge": -1.01, "hydrogen_bonds_accepted": 1}, {"atoms": "Ga6–O8", "group": "OH", "length_ang": 1.883, "bond_order": 0.58, "charge": -0.89, "hydrogen_bonds_accepted": 1, "angle_from_the_leaving_atom": 78}, {"atoms": "Ga6–O9", "group": "OH", "length_ang": 1.89, "bond_order": 0.57, "charge": -0.88, "hydrogen_bonds_accepted": 1, "angle_from_the_leaving_atom": 78}, {"atoms": "Ga6–O12", "group": "OH", "length_ang": 1.888, "bond_order": 0.62, "charge": -0.97, "hydrogen_bonds_accepted": 0, "angle_from_the_leaving_atom": 175}, {"atoms": "Ga6–O13", "group": "OH", "length_ang": 1.856, "bond_order": 0.66, "charge": -0.96, "hydrogen_bonds_accepted": 0, "angle_from_the_leaving_atom": 76}]}, {"point": "the products' complex", "molecules": "ZnH₆O₄ + GaH₄O₄⁻ + 3 H₂O", "free_energy_at_25_C_kJ_per_mol": {"ωB97M-V": -20.6, "PBE0-D3(BJ)": -23.2, "r²SCAN-D4": -28.7, "LC-ωPBE-D3(BJ)": -14.2, "ωB97M-V in C-PCM": -37.7}, "energy_without_thermal_terms_by_ωB97M-V_kJ_per_mol": -104.5, "centre": "Ga6", "centre's_charge": 1.35, "centre's_neighbours": [{"atoms": "Ga6–O5", "group": "OH₂(Zn), which leaves", "length_ang": 3.783, "bond_order": 0, "charge": -0.86, "hydrogen_bonds_accepted": 0}, {"atoms": "Ga6–O7", "group": "OH", "length_ang": 1.855, "bond_order": 0.68, "charge": -0.95, "hydrogen_bonds_accepted": 0}, {"atoms": "Ga6–O8", "group": "OH", "length_ang": 1.872, "bond_order": 0.6, "charge": -0.91, "hydrogen_bonds_accepted": 1}, {"atoms": "Ga6–O9", "group": "OH", "length_ang": 1.861, "bond_order": 0.64, "charge": -0.9, "hydrogen_bonds_accepted": 1}, {"atoms": "Ga6–O10", "group": "OH", "length_ang": 1.881, "bond_order": 0.57, "charge": -0.87, "hydrogen_bonds_accepted": 2}]}], "barrier": {"at_25_C_kJ_per_mol": {"ωB97M-V": 27.1, "PBE0-D3(BJ)": 30.4, "r²SCAN-D4": 24.8, "LC-ωPBE-D3(BJ)": 28.5, "ωB97M-V in C-PCM": 26.7}, "range_over_the_methods_kJ_per_mol": 5.6, "that_range_as_percent_of_ωB97M-V's_barrier": 21, "by_ωB97M-V_it_runs": "from the reactants' complex to saddle 1", "its_parts_by_ωB97M-V_kJ_per_mol": {"energy_in_a_vacuum": 38.9, "the_continuum": -9.2, "zero_point_energy": -4.3, "thermal_enthalpy": -1.0, "minus_T_times_entropy": 2.7}, "the_same_rise_by_the_structures'_B3LYP-D4_kJ_per_mol": 34.7}, "rates": [{"celsius": 25, "barrier_by_ωB97M-V_kJ_per_mol": 27.1, "log10_of_the_rate_per_second_with_1_mol_per_L_of_etchant": {"ωB97M-V": 8.1, "PBE0-D3(BJ)": 7.5, "r²SCAN-D4": 8.5, "LC-ωPBE-D3(BJ)": 7.8, "ωB97M-V in C-PCM": 8.1}}, {"celsius": 80, "barrier_by_ωB97M-V_kJ_per_mol": 27.5, "log10_of_the_rate_per_second_with_1_mol_per_L_of_etchant": {"ωB97M-V": 8.8, "PBE0-D3(BJ)": 8.3, "r²SCAN-D4": 9.1, "LC-ωPBE-D3(BJ)": 8.6, "ωB97M-V in C-PCM": 8.8}}], "net_reaction": {"about": "That bond's reaction with the neutral reagent, between separate molecules in the continuum with no explicit water, each at 1 mol/L but for water, which is pure. The form of [OH][Zn](<-[OH2])(<-[OH2])[O][Ga]([OH])([OH])<-[OH2] that is used has OH(Ga) and OH(Ga)(Zn) in place of the named form's O(Ga)(Zn) and OH₂(Ga), since none was found that is clearly lower by ωB97M-V. Against eight measured equilibria, ωB97M-V's net reactions are 28 kJ/mol (109%) too favourable for the four in which HF replaces a borate's OH, and 6 (47%) off on average for the rest.", "smiles": "O + [OH][Zn](<-[OH2])(<-[OH2])[O][Ga]([OH])([OH])<-[OH2] >> [OH][Ga]([OH])([OH])<-[OH2] + [OH][Zn]([OH])(<-[OH2])<-[OH2]", "free_energy_at_25_C_kJ_per_mol": {"ωB97M-V": 63.7, "PBE0-D3(BJ)": 70.6, "r²SCAN-D4": 71.0, "LC-ωPBE-D3(BJ)": 67.1, "CCSD(T)": 59.6, "ωB97M-V in C-PCM": 85.1}, "energy_without_thermal_terms_by_ωB97M-V_kJ_per_mol": 104.7}, "starts_in_the_search": 11991, "series": ["Ga(OH)₂(H₂O) bound to a metal through O, in which what changes is the group that leaves", "Ga(OH)₂(H₂O)–OZn(OH)(H₂O)₂ with each etchant"], "structures_ang": {"the separate cluster": ["O -1.766 -0.683 -3.042", "Zn -0.853 -0.131 -1.487", "O -1.655 1.372 -0.321", "O 0.998 0.694 -1.856", "O -0.300 -1.306 0.049", "Ga 0.773 -0.483 1.394", "O -0.470 0.799 1.933", "O 1.454 -1.656 2.628", "O 2.139 0.405 0.481", "H -2.630 -1.054 -2.815", "H -1.282 1.260 0.613", "H -2.621 1.342 -0.241", "H 1.544 0.648 -1.005", "H 0.982 1.625 -2.127", "H -0.065 1.530 2.424", "H 0.753 -2.093 3.135", "H 0.032 -2.173 -0.229", "H 2.968 -0.097 0.465"], "the reactants' complex": ["O 0.422 -1.571 1.267", "Zn 1.670 -0.131 0.436", "O 2.681 -0.884 -1.033", "O 2.440 0.790 1.950", "O 0.189 0.954 -0.482", "Ga -1.566 0.295 -0.747", "O -1.318 -1.555 -0.784", "O -2.594 0.699 0.744", "O -2.206 0.886 -2.382", "O -0.070 0.287 -4.077", "O 0.601 1.861 3.457", "O 0.774 -1.922 -2.581", "O -1.168 -0.171 2.913", "H -0.136 -1.116 1.963", "H 3.351 -1.507 -0.718", "H 1.526 -1.580 -2.014", "H 3.130 1.407 1.669", "H 0.932 1.853 4.367", "H -2.144 -2.061 -0.784", "H -2.822 1.640 0.789", "H -0.233 -1.782 0.550", "H -2.463 1.820 -2.353", "H -0.844 0.566 -3.537", "H 1.356 1.485 2.893", "H 0.525 1.370 -1.291", "H 0.279 -0.497 -3.591", "H -0.003 -1.904 -1.977", "H -1.729 0.191 2.180", "H -0.578 0.579 3.173"], "saddle 1": ["O 1.901 -0.625 -2.548", "Zn 0.444 -0.586 -1.295", "O -1.066 -1.920 -1.783", "O 1.087 -1.344 0.501", "O -0.585 0.940 -0.676", "Ga -2.527 0.124 1.058", "O 0.923 2.367 0.926", "O -0.975 -0.574 1.863", "O -2.993 -0.806 -0.520", "O 3.991 0.517 -1.438", "O 2.963 0.508 1.122", "O -3.922 -0.281 2.264", "O -2.687 1.972 1.034", "H 1.664 -0.183 -3.375", "H -1.881 -1.563 -1.278", "H -0.911 -2.822 -1.462", "H 1.832 -0.755 0.801", "H -1.210 -1.073 2.659", "H 0.317 1.848 0.306", "H 0.309 -1.107 1.104", "H -4.002 -1.237 2.396", "H -3.785 -1.342 -0.366", "H -0.977 1.433 -1.409", "H 2.287 1.229 1.102", "H 4.737 -0.090 -1.549", "H 3.398 0.547 0.235", "H 3.212 0.072 -1.905", "H 0.432 2.432 1.758", "H -1.976 2.317 0.475"], "the products' complex": ["O 1.331 2.788 1.629", "Zn 1.615 1.077 0.752", "O 3.168 -0.049 0.617", "O 0.904 1.248 -1.165", "O 0.131 0.032 1.775", "Ga -1.128 -1.788 -1.293", "O -1.869 -3.276 -2.115", "O 0.449 -1.176 -2.094", "O -2.423 -0.452 -1.290", "O -0.589 -2.124 0.478", "O -1.264 2.473 1.817", "O 2.174 -2.455 -0.055", "O -1.638 2.099 -0.910", "H 1.631 3.522 1.075", "H 3.646 -0.082 1.458", "H -1.696 3.033 2.477", "H 0.754 0.334 -1.565", "H -0.008 1.650 -1.121", "H -1.200 -3.960 -2.269", "H 1.196 -1.646 -1.674", "H -0.624 0.643 1.896", "H -3.048 -0.551 -2.023", "H -1.989 1.176 -1.029", "H -1.190 -2.711 0.959", "H -0.288 2.742 1.795", "H 1.254 -2.446 0.284", "H -0.208 -0.788 1.300", "H -1.650 2.265 0.059", "H 2.560 -1.579 0.233"]}, "run_times": ["search by a learned potential (OrbMol-v2) plus a model of solvation (29 atoms): 695 s on 32 vCPUs (Intel Xeon).", "convergence of saddles, with the descents to their ends, by B3LYP-D4 in C-PCM water, in PySCF, 2 runs (29 atoms): 488 to 677 s each on 16 vCPUs (AMD EPYC, Intel Xeon).", "relaxation of the lowest candidates by B3LYP-D4 in C-PCM water, in PySCF, 2 runs (29 atoms): 486 to 555 s each on 16 vCPUs (AMD EPYC).", "search by a learned potential (OrbMol-v2) plus a model of solvation, 8 runs (11 to 29 atoms): 84 to 1,093 s each on 16 vCPUs (AMD EPYC, Intel Xeon).", "vibrations by B3LYP-D4 in C-PCM water, in PySCF, 4 runs (29 atoms): 700 to 955 s each on 32 vCPUs (AMD EPYC).", "def2-TZVPD single points in PySCF, in four functionals in SMD water, and in ωB97M-V also in C-PCM and a vacuum, 4 runs (29 atoms): 741 to 1,094 s each on 8 vCPUs (AMD EPYC, Intel Xeon).", "relaxation of the lowest candidates by B3LYP-D4 in C-PCM water, in PySCF (18 atoms): 276 s on 8 vCPUs (AMD EPYC).", "vibrations by B3LYP-D4 in C-PCM water, in PySCF (18 atoms): 367 s on 16 vCPUs (AMD EPYC).", "relaxation of the lowest candidates by B3LYP-D4 in C-PCM water, in PySCF, 4 runs (3 to 11 atoms): 17 to 191 s each on 4 vCPUs (AMD EPYC).", "vibrations by B3LYP-D4 in C-PCM water, in PySCF, 4 runs (3 to 11 atoms): 7 to 200 s each on 4 vCPUs (AMD EPYC).", "search by a learned potential (OrbMol-v2) plus a model of solvation, 2 runs (3 to 10 atoms): 10 to 220 s each on 4 vCPUs (AMD EPYC).", "def2-TZVPD single points in PySCF, in four functionals in SMD water, and in ωB97M-V also in C-PCM and a vacuum, 5 runs (3 to 18 atoms): 18 to 334 s each on 4 vCPUs (AMD EPYC)."]}